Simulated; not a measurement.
{"formula": "Na6IrO6", "space_group": "R-3", "property": "band gap and magnetic moments under pressure", "method": {"name": "r²SCAN, from cells of slightly less and more volume with the shape and atoms relaxed, at 0 K", "program": "dft", "known_error": "In our tests of r²SCAN on nine mostly stiff crystals without moments, the gap's dE/d ln V was on average 1.0 eV from the measured one and its dE/dP 7 meV per GPa, though a soft crystal's error per GPa can be many times that, and those tests say nothing of a magnet's slopes."}, "notes": ["The slopes leave out spin–orbit coupling, which can change them.", "The remaining notes are on the crystal's structure and ground state.", "With spin–orbit coupling a gap in r²SCAN is usually too narrow, so it needn't be nearer the real one than the gap without.", "The magnetic orders were compared without spin–orbit coupling, which is strong on Ir, and can change which is lowest.", "r²SCAN can choose the wrong magnetic order, or give one to a crystal that really has none."], "caution": "Some of these results are doubtful; see the notes after them.", "values": {"gap_slope_with_pressure_meV_per_GPa": -7.3, "gap_slope_with_log_volume_eV": 0.33, "least_direct_gap_slope_with_log_volume_eV": 0.27, "log_moment_slope_with_log_volume": 0.05, "hydrostatic_bulk_modulus_GPa": 44.6}, "structure": {"cell": {"a": 8.842, "c": 7.336}, "sites": [["Na", "18f", 0.0483, 0.2617, 0.6696], ["Ir", "3a", 0, 0, 0], ["O", "18f", 0.0448, 0.1982, 0.1567]], "relaxed_in": "r²SCAN", "starting_structure": "a guess, made by putting other elements into another crystal's structure, and relaxing or resizing it with learned potentials"}, "ground_state": {"method": "r²SCAN", "program": "dft", "energy_above_hull_meV_per_atom": 0, "band_gap_eV": 1.14, "band_gap_with_spin_orbit_eV": 0.94, "magnetic_order": "antiferromagnetic"}, "notes_on_the_results": {"notes": ["With 2% less and more volume (steps of 0.02 in ln V), and the shape and atoms relaxed, in the same magnetic order, the pressure changes by +0.93 and −0.85 GPa, which is a bulk modulus of 44.6 GPa. Each 1% of volume changes a by 0.13% and c by 0.74%.", "The r²SCAN gap changes by −6 meV when squeezed and by +7 meV when stretched, so dE/d ln V is 0.33 eV and dE/dP is −7.3 meV per GPa.", "The least direct gap changes by −5 meV when squeezed and by +5 meV when stretched, so its dE/d ln V is 0.27 eV and its dE/dP is −6.0 meV per GPa.", "The integral of the spin density's size, which is 0.23 μB per atom, changes by −0.10% when squeezed and by +0.10% when stretched, so d ln m/d ln V is 0.05.", "A slope of under 1 eV in the volume is within the method's error, so even its sign is unsure.", "The remaining notes are on the crystal's structure and ground state.", "Without a U, the gap in r²SCAN of a compound with moments on an open d shell can be several times too narrow."]}, "run_times": {"this_property": ["r²SCAN relaxation in a fixed cell, 7 runs (26 atoms, 162 k-points, spin-polarised): from 20 s (2 steps) to 42 s (3 steps) on 16 vCPUs (Intel Xeon), summing to 3.8 min.", "r²SCAN single point with band energies, 3 runs (26 atoms, 162 k-points, bands at 16 k-points, spin-polarised): 9 to 24 s each on 16 vCPUs, summing to 56 s.", "Together these used 76 vCPU-minutes."]}}